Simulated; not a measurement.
{"formula": "K5V3F14", "space_group": "Cccm", "property": "infrared spectrum", "method": {"name": "r²SCAN+U (U = 1 eV on V), from the harmonic vibrations at Γ and the Born charges, with those charges from Berry phases, and with the electronic permittivity in HSE06", "program": "dft", "known_error": "In our tests of r²SCAN on 200 measured infrared and Raman lines of 41 crystals, half of the frequencies were within 1.6% and nine in ten within 7%, soft ones worst, but no intensity was compared with a measurement; none of those tests was on a magnet."}, "notes": ["In our tests HSE06's electronic permittivity was 5% below the measured one in MnO, and 7 to 25% below PBEsol+U's in four oxides.", "By symmetry, the optical modes are 13Ag + 15B1g + 13B2g + 13B3g, seen in Raman spectra alone; 16B1u + 22B2u + 22B3u, seen in infrared spectra alone; and 15Au, seen in neither.", "Only a few kinds of bond are examined in naming a mode's motion, so it may also stretch others.", "The lines are at their harmonic, transverse frequencies. Stability away from Γ wasn't calculated. Intensities are areas, averaged over directions and for a mole of the formula as it's written. A relative one has the largest as 100, and is null where symmetry forbids the line. Brackets give the direction of the field that is absorbed. Only the main shares of the kinetic energy are given.", "The remaining notes are on the crystal's structure and ground state.", "The crystal's structure is within 0.1 Å of space group P4/mnc.", "In our tests on five chlorides and bromides, the gap in r²SCAN with a U was up to 1.5 eV too narrow. We have tested no fluoride, whose gap may be several eV too narrow.", "r²SCAN+U can choose the wrong magnetic order, or give one to a crystal that really has none.", "With a U, an order of the d orbitals can distort a crystal far more than it really does."], "caution": "Some of these results are doubtful; see the notes after them.", "structure": {"cell": {"a": 10.7, "b": 10.734, "c": 11.714}, "sites": [["K", "4e", 0.25, 0.25, 0], ["K", "8g", 0.2117, 0, 0.25], ["K", "8h", 0, 0.2869, 0.25], ["V", "4c", 0, 0, 0], ["V", "4d", 0, 0.5, 0], ["V", "4f", 0.25, 0.75, 0], ["F", "8k", 0.25, 0.25, 0.3354], ["F", "8l", 0.0882, 0.6675, 0], ["F", "8l", 0.1682, 0.9168, 0], ["F", "16m", 0.0622, 0.1117, 0.1142], ["F", "16m", 0.1103, 0.4363, 0.114]], "relaxed_in": "r²SCAN+U (U = 1 eV on V)", "starting_structure": "a calculated one from the Materials Project"}, "values": {"infrared_active_lines": 60, "strongest_line_cm-1": 490, "its_intensity_km_per_mol": 776, "total_intensity_km_per_mol": 5660, "highest_polar_longitudinal_frequency_cm-1": 615, "lines": [{"frequency_cm-1": 19, "symmetry": "B3g", "relative_intensity": null, "raman_active": true, "kinetic_energy": "F 71%, K 29%"}, {"frequency_cm-1": 27, "symmetry": "B2g", "relative_intensity": null, "raman_active": true, "kinetic_energy": "F 67%, K 33%"}, {"frequency_cm-1": 29, "symmetry": "B1u (∥ c)", "relative_intensity": 0, "raman_active": false, "kinetic_energy": "K 97%"}, {"frequency_cm-1": 37, "symmetry": "B1g", "relative_intensity": null, "raman_active": true, "kinetic_energy": "K 99%"}, {"frequency_cm-1": 43, "symmetry": "B2g", "relative_intensity": null, "raman_active": true, "kinetic_energy": "F 82%, K 18%"}, {"frequency_cm-1": 52, "symmetry": "B2u (∥ b)", "relative_intensity": 1, "raman_active": false, "kinetic_energy": "F 44%, K 34%, V 22%"}, {"frequency_cm-1": 53, "symmetry": "B3g", "relative_intensity": null, "raman_active": true, "kinetic_energy": "F 85%, K 15%"}, {"frequency_cm-1": 53, "symmetry": "B3u (∥ a)", "relative_intensity": 2, "raman_active": false, "kinetic_energy": "F 41%, K 38%, V 20%"}, {"frequency_cm-1": 66, "symmetry": "B3g", "relative_intensity": null, "raman_active": true, "kinetic_energy": "K 64%, F 36%"}, {"frequency_cm-1": 66, "symmetry": "B3u (∥ a)", "relative_intensity": 6, "raman_active": false, "kinetic_energy": "K 60%, F 29%"}, {"frequency_cm-1": 66, "symmetry": "B2u (∥ b)", "relative_intensity": 6, "raman_active": false, "kinetic_energy": "K 67%, F 24%"}, {"frequency_cm-1": 67, "symmetry": "B2g", "relative_intensity": null, "raman_active": true, "kinetic_energy": "K 53%, F 47%"}, {"frequency_cm-1": 77, "symmetry": "B1u (∥ c)", "relative_intensity": 1, "raman_active": false, "kinetic_energy": "K 86%"}, {"frequency_cm-1": 77, "symmetry": "B2u (∥ b)", "relative_intensity": 0, "raman_active": false, "kinetic_energy": "F 45%, K 30%, V 26%"}, {"frequency_cm-1": 78, "symmetry": "B3u (∥ a)", "relative_intensity": 0, "raman_active": false, "kinetic_energy": "F 45%, K 31%, V 24%"}, {"frequency_cm-1": 78, "symmetry": "Au", "relative_intensity": null, "raman_active": false, "kinetic_energy": "F 44%, K 32%, V 23%"}, {"frequency_cm-1": 82, "symmetry": "B2g", "relative_intensity": null, "raman_active": true, "kinetic_energy": "F 74%, K 26%"}, {"frequency_cm-1": 83, "symmetry": "B3g", "relative_intensity": null, "raman_active": true, "kinetic_energy": "F 78%, K 22%"}, {"frequency_cm-1": 90, "symmetry": "Au", "relative_intensity": null, "raman_active": false, "kinetic_energy": "F 42%, V 31%, K 26%"}, {"frequency_cm-1": 90, "symmetry": "Ag", "relative_intensity": null, "raman_active": true, "kinetic_energy": "K 68%, F 32%"}, {"frequency_cm-1": 91, "symmetry": "B3g", "relative_intensity": null, "raman_active": true, "kinetic_energy": "F 89%"}, {"frequency_cm-1": 93, "symmetry": "B2u (∥ b)", "relative_intensity": 2, "raman_active": false, "kinetic_energy": "F 39%, K 33%, V 28%"}, {"frequency_cm-1": 93, "symmetry": "B2g", "relative_intensity": null, "raman_active": true, "kinetic_energy": "F 91%"}, {"frequency_cm-1": 94, "symmetry": "B3u (∥ a)", "relative_intensity": 0, "raman_active": false, "kinetic_energy": "F 41%, V 31%, K 29%"}, {"frequency_cm-1": 97, "symmetry": "B1u (∥ c)", "relative_intensity": 23, "raman_active": false, "kinetic_energy": "K 63%, F 30%"}, {"frequency_cm-1": 101, "symmetry": "B1g", "relative_intensity": null, "raman_active": true, "kinetic_energy": "K 58%, F 42%"}, {"frequency_cm-1": 103, "symmetry": "B3u (∥ a)", "relative_intensity": 13, "raman_active": false, "kinetic_energy": "K 79%, F 16%"}, {"frequency_cm-1": 103, "symmetry": "B2u (∥ b)", "relative_intensity": 13, "raman_active": false, "kinetic_energy": "K 65%, F 24%"}, {"frequency_cm-1": 104, "symmetry": "Au", "relative_intensity": null, "raman_active": false, "kinetic_energy": "K 70%, F 27%"}, {"frequency_cm-1": 106, "symmetry": "Au", "relative_intensity": null, "raman_active": false, "kinetic_energy": "K 73%, F 16%"}, {"frequency_cm-1": 111, "symmetry": "B2u (∥ b)", "relative_intensity": 0, "raman_active": false, "kinetic_energy": "K 65%, F 27%"}, {"frequency_cm-1": 111, "symmetry": "B3u (∥ a)", "relative_intensity": 0, "raman_active": false, "kinetic_energy": "K 57%, F 31%"}, {"frequency_cm-1": 118, "symmetry": "B1u (∥ c)", "relative_intensity": 0, "raman_active": false, "kinetic_energy": "K 71%, F 28%"}, {"frequency_cm-1": 124, "symmetry": "B1g", "relative_intensity": null, "raman_active": true, "kinetic_energy": "K 100%"}, {"frequency_cm-1": 125, "symmetry": "B1u (∥ c)", "relative_intensity": 0, "raman_active": false, "kinetic_energy": "F 69%, V 25%"}, {"frequency_cm-1": 129, "symmetry": "B3g", "relative_intensity": null, "raman_active": true, "kinetic_energy": "F 59%, K 41%"}, {"frequency_cm-1": 130, "symmetry": "B2g", "relative_intensity": null, "raman_active": true, "kinetic_energy": "F 61%, K 39%"}, {"frequency_cm-1": 130, "symmetry": "B1u (∥ c)", "relative_intensity": 2, "raman_active": false, "kinetic_energy": "F 41%, K 41%, V 17%"}, {"frequency_cm-1": 140, "symmetry": "B3u (∥ a)", "relative_intensity": 0, "raman_active": false, "kinetic_energy": "F 51%, K 36%"}, {"frequency_cm-1": 141, "symmetry": "B2u (∥ b)", "relative_intensity": 0, "raman_active": false, "kinetic_energy": "F 48%, K 39%"}, {"frequency_cm-1": 149, "symmetry": "B3u (∥ a)", "relative_intensity": 7, "raman_active": false, "kinetic_energy": "K 73%, F 24%"}, {"frequency_cm-1": 151, "symmetry": "B2u (∥ b)", "relative_intensity": 8, "raman_active": false, "kinetic_energy": "K 72%, F 22%"}, {"frequency_cm-1": 160, "symmetry": "Au", "relative_intensity": null, "raman_active": false, "kinetic_energy": "F 64%, V 34%"}, {"frequency_cm-1": 169, "symmetry": "B1u (∥ c)", "relative_intensity": 0, "raman_active": false, "kinetic_energy": "F 96%"}, {"frequency_cm-1": 174, "symmetry": "B1g", "relative_intensity": null, "raman_active": true, "kinetic_energy": "F 67%, K 33%"}, {"frequency_cm-1": 177, "symmetry": "B3g", "relative_intensity": null, "raman_active": true, "kinetic_energy": "K 61%, F 39%"}, {"frequency_cm-1": 178, "symmetry": "B2g", "relative_intensity": null, "raman_active": true, "kinetic_energy": "K 66%, F 34%"}, {"frequency_cm-1": 178, "symmetry": "Au", "relative_intensity": null, "raman_active": false, "kinetic_energy": "F 100%"}, {"frequency_cm-1": 179, "symmetry": "Ag", "relative_intensity": null, "raman_active": true, "kinetic_energy": "F 61%, K 39%"}, {"frequency_cm-1": 182, "symmetry": "B3u (∥ a)", "relative_intensity": 1, "raman_active": false, "kinetic_energy": "F 66%, V 19%"}, {"frequency_cm-1": 182, "symmetry": "Au", "relative_intensity": null, "raman_active": false, "kinetic_energy": "F 57%, K 43%"}, {"frequency_cm-1": 182, "symmetry": "B2u (∥ b)", "relative_intensity": 0, "raman_active": false, "kinetic_energy": "F 77%, V 20%"}, {"frequency_cm-1": 186, "symmetry": "B1g", "relative_intensity": null, "raman_active": true, "kinetic_energy": "K 51%, F 49%"}, {"frequency_cm-1": 188, "symmetry": "B1u (∥ c)", "relative_intensity": 15, "raman_active": false, "kinetic_energy": "F 70%, K 26%"}, {"frequency_cm-1": 193, "symmetry": "B3u (∥ a)", "relative_intensity": 1, "raman_active": false, "kinetic_energy": "F 65%, V 27%"}, {"frequency_cm-1": 194, "symmetry": "Ag", "relative_intensity": null, "raman_active": true, "kinetic_energy": "K 52%, F 48%"}, {"frequency_cm-1": 198, "symmetry": "B2u (∥ b)", "relative_intensity": 0, "raman_active": false, "kinetic_energy": "F 61%, K 23%, V 17%"}, {"frequency_cm-1": 199, "symmetry": "Ag", "relative_intensity": null, "raman_active": true, "kinetic_energy": "F 77%, K 23%"}, {"frequency_cm-1": 200, "symmetry": "B3g", "relative_intensity": null, "raman_active": true, "kinetic_energy": "F 78%, K 22%"}, {"frequency_cm-1": 207, "symmetry": "B2g", "relative_intensity": null, "raman_active": true, "kinetic_energy": "F 79%, K 21%"}, {"frequency_cm-1": 211, "symmetry": "Au", "relative_intensity": null, "raman_active": false, "kinetic_energy": "F 76%, V 18%"}, {"frequency_cm-1": 212, "symmetry": "B1g", "relative_intensity": null, "raman_active": true, "kinetic_energy": "F 66%, K 34%"}, {"frequency_cm-1": 217, "symmetry": "B1u (∥ c)", "relative_intensity": 5, "raman_active": false, "kinetic_energy": "F 40%, K 34%, V 27%"}, {"frequency_cm-1": 218, "symmetry": "B2u (∥ b)", "relative_intensity": 0, "raman_active": false, "kinetic_energy": "F 75%, V 21%"}, {"frequency_cm-1": 219, "symmetry": "B3u (∥ a)", "relative_intensity": 3, "raman_active": false, "kinetic_energy": "F 91%"}, {"frequency_cm-1": 220, "symmetry": "B2g", "relative_intensity": null, "raman_active": true, "kinetic_energy": "F 80%, K 20%"}, {"frequency_cm-1": 229, "symmetry": "B2u (∥ b)", "relative_intensity": 2, "raman_active": false, "kinetic_energy": "F 81%"}, {"frequency_cm-1": 229, "symmetry": "B3g", "relative_intensity": null, "raman_active": true, "kinetic_energy": "F 74%, K 26%"}, {"frequency_cm-1": 232, "symmetry": "B3u (∥ a)", "relative_intensity": 4, "raman_active": false, "kinetic_energy": "F 67%, K 17%, V 16%"}, {"frequency_cm-1": 237, "symmetry": "B1u (∥ c)", "relative_intensity": 0, "raman_active": false, "kinetic_energy": "F 72%"}, {"frequency_cm-1": 238, "symmetry": "Au", "relative_intensity": null, "raman_active": false, "kinetic_energy": "F 73%, K 22%"}, {"frequency_cm-1": 239, "symmetry": "B1g", "relative_intensity": null, "raman_active": true, "kinetic_energy": "F 100%"}, {"frequency_cm-1": 242, "symmetry": "B1u (∥ c)", "relative_intensity": 10, "raman_active": false, "kinetic_energy": "F 89%"}, {"frequency_cm-1": 249, "symmetry": "Ag", "relative_intensity": null, "raman_active": true, "kinetic_energy": "F 86%"}, {"frequency_cm-1": 255, "symmetry": "Au", "relative_intensity": null, "raman_active": false, "kinetic_energy": "F 80%, K 15%"}, {"frequency_cm-1": 255, "symmetry": "B2g", "relative_intensity": null, "raman_active": true, "kinetic_energy": "F 88%"}, {"frequency_cm-1": 257, "symmetry": "B2u (∥ b)", "relative_intensity": 2, "raman_active": false, "kinetic_energy": "F 63%, V 36%"}, {"frequency_cm-1": 259, "symmetry": "B1g", "relative_intensity": null, "raman_active": true, "kinetic_energy": "F 95%"}, {"frequency_cm-1": 261, "symmetry": "B3g", "relative_intensity": null, "raman_active": true, "kinetic_energy": "F 94%"}, {"frequency_cm-1": 264, "symmetry": "Ag", "relative_intensity": null, "raman_active": true, "kinetic_energy": "F 100%"}, {"frequency_cm-1": 266, "symmetry": "B3g", "relative_intensity": null, "raman_active": true, "kinetic_energy": "F 97%"}, {"frequency_cm-1": 267, "symmetry": "B3u (∥ a)", "relative_intensity": 15, "raman_active": false, "kinetic_energy": "F 59%, V 30%"}, {"frequency_cm-1": 269, "symmetry": "B1u (∥ c)", "relative_intensity": 0, "raman_active": false, "kinetic_energy": "F 77%"}, {"frequency_cm-1": 273, "symmetry": "B2g", "relative_intensity": null, "raman_active": true, "kinetic_energy": "F 98%"}, {"frequency_cm-1": 273, "symmetry": "B3u (∥ a)", "relative_intensity": 0, "raman_active": false, "kinetic_energy": "F 68%, V 29%"}, {"frequency_cm-1": 279, "symmetry": "Au", "relative_intensity": null, "raman_active": false, "kinetic_energy": "F 85%"}, {"frequency_cm-1": 280, "symmetry": "Au", "relative_intensity": null, "raman_active": false, "kinetic_energy": "F 74%, V 18%"}, {"frequency_cm-1": 280, "symmetry": "B1u (∥ c)", "relative_intensity": 0, "raman_active": false, "kinetic_energy": "F 74%, V 18%"}, {"frequency_cm-1": 281, "symmetry": "B2u (∥ b)", "relative_intensity": 17, "raman_active": false, "kinetic_energy": "F 68%, V 21%"}, {"frequency_cm-1": 286, "symmetry": "Ag", "relative_intensity": null, "raman_active": true, "kinetic_energy": "F 98%"}, {"frequency_cm-1": 291, "symmetry": "B3u (∥ a)", "relative_intensity": 0, "raman_active": false, "kinetic_energy": "F 80%, V 18%"}, {"frequency_cm-1": 292, "symmetry": "B1g", "relative_intensity": null, "raman_active": true, "kinetic_energy": "F 87%"}, {"frequency_cm-1": 293, "symmetry": "B2u (∥ b)", "relative_intensity": 8, "raman_active": false, "kinetic_energy": "F 70%, V 22%"}, {"frequency_cm-1": 298, "symmetry": "B1g", "relative_intensity": null, "raman_active": true, "kinetic_energy": "F 95%"}, {"frequency_cm-1": 299, "symmetry": "B2u (∥ b)", "relative_intensity": 6, "raman_active": false, "kinetic_energy": "F 75%, V 22%"}, {"frequency_cm-1": 301, "symmetry": "Ag", "relative_intensity": null, "raman_active": true, "kinetic_energy": "F 99%"}, {"frequency_cm-1": 302, "symmetry": "B3u (∥ a)", "relative_intensity": 17, "raman_active": false, "kinetic_energy": "F 69%, V 23%"}, {"frequency_cm-1": 415, "symmetry": "Ag", "relative_intensity": null, "raman_active": true, "kinetic_energy": "F 100%", "motion": "stretches V–F"}, {"frequency_cm-1": 416, "symmetry": "B3u (∥ a)", "relative_intensity": 3, "raman_active": false, "kinetic_energy": "V 66%, F 33%", "motion": "stretches V–F"}, {"frequency_cm-1": 417, "symmetry": "B2u (∥ b)", "relative_intensity": 20, "raman_active": false, "kinetic_energy": "V 65%, F 34%", "motion": "stretches V–F"}, {"frequency_cm-1": 426, "symmetry": "B1g", "relative_intensity": null, "raman_active": true, "kinetic_energy": "F 99%", "motion": "stretches V–F"}, {"frequency_cm-1": 430, "symmetry": "B3g", "relative_intensity": null, "raman_active": true, "kinetic_energy": "F 100%", "motion": "stretches V–F"}, {"frequency_cm-1": 433, "symmetry": "B2u (∥ b)", "relative_intensity": 0, "raman_active": false, "kinetic_energy": "V 73%, F 27%", "motion": "stretches V–F"}, {"frequency_cm-1": 433, "symmetry": "B2g", "relative_intensity": null, "raman_active": true, "kinetic_energy": "F 100%", "motion": "stretches V–F"}, {"frequency_cm-1": 433, "symmetry": "B3u (∥ a)", "relative_intensity": 11, "raman_active": false, "kinetic_energy": "V 72%, F 28%", "motion": "stretches V–F"}, {"frequency_cm-1": 444, "symmetry": "B2g", "relative_intensity": null, "raman_active": true, "kinetic_energy": "F 100%", "motion": "stretches V–F"}, {"frequency_cm-1": 446, "symmetry": "B3g", "relative_intensity": null, "raman_active": true, "kinetic_energy": "F 100%", "motion": "stretches V–F"}, {"frequency_cm-1": 446, "symmetry": "B1g", "relative_intensity": null, "raman_active": true, "kinetic_energy": "F 100%", "motion": "stretches V–F"}, {"frequency_cm-1": 448, "symmetry": "Ag", "relative_intensity": null, "raman_active": true, "kinetic_energy": "F 100%", "motion": "stretches V–F"}, {"frequency_cm-1": 482, "symmetry": "B3u (∥ a)", "relative_intensity": 65, "raman_active": false, "kinetic_energy": "F 71%, V 29%", "motion": "stretches V–F"}, {"frequency_cm-1": 482, "symmetry": "B2u (∥ b)", "relative_intensity": 9, "raman_active": false, "kinetic_energy": "F 71%, V 29%", "motion": "stretches V–F"}, {"frequency_cm-1": 486, "symmetry": "Au", "relative_intensity": null, "raman_active": false, "kinetic_energy": "F 52%, V 48%", "motion": "stretches V–F"}, {"frequency_cm-1": 489, "symmetry": "B2u (∥ b)", "relative_intensity": 65, "raman_active": false, "kinetic_energy": "F 72%, V 28%", "motion": "stretches V–F"}, {"frequency_cm-1": 489, "symmetry": "B3u (∥ a)", "relative_intensity": 17, "raman_active": false, "kinetic_energy": "F 72%, V 28%", "motion": "stretches V–F"}, {"frequency_cm-1": 490, "symmetry": "B1u (∥ c)", "relative_intensity": 100, "raman_active": false, "kinetic_energy": "F 50%, V 50%", "motion": "stretches V–F"}, {"frequency_cm-1": 507, "symmetry": "B1u (∥ c)", "relative_intensity": 6, "raman_active": false, "kinetic_energy": "F 56%, V 44%", "motion": "stretches V–F"}, {"frequency_cm-1": 518, "symmetry": "Au", "relative_intensity": null, "raman_active": false, "kinetic_energy": "F 54%, V 46%", "motion": "stretches V–F"}, {"frequency_cm-1": 520, "symmetry": "B3u (∥ a)", "relative_intensity": 49, "raman_active": false, "kinetic_energy": "F 54%, V 46%", "motion": "stretches V–F"}, {"frequency_cm-1": 521, "symmetry": "B1u (∥ c)", "relative_intensity": 92, "raman_active": false, "kinetic_energy": "F 56%, V 44%", "motion": "stretches V–F"}, {"frequency_cm-1": 524, "symmetry": "B2u (∥ b)", "relative_intensity": 61, "raman_active": false, "kinetic_energy": "F 54%, V 46%", "motion": "stretches V–F"}, {"frequency_cm-1": 524, "symmetry": "Ag", "relative_intensity": null, "raman_active": true, "kinetic_energy": "F 100%", "motion": "stretches V–F"}, {"frequency_cm-1": 528, "symmetry": "B1g", "relative_intensity": null, "raman_active": true, "kinetic_energy": "F 99%", "motion": "stretches V–F"}, {"frequency_cm-1": 541, "symmetry": "B2u (∥ b)", "relative_intensity": 11, "raman_active": false, "kinetic_energy": "F 55%, V 44%", "motion": "stretches V–F"}, {"frequency_cm-1": 544, "symmetry": "B3u (∥ a)", "relative_intensity": 26, "raman_active": false, "kinetic_energy": "F 55%, V 45%", "motion": "stretches V–F"}, {"frequency_cm-1": 547, "symmetry": "B1g", "relative_intensity": null, "raman_active": true, "kinetic_energy": "F 100%", "motion": "stretches V–F"}, {"frequency_cm-1": 550, "symmetry": "Ag", "relative_intensity": null, "raman_active": true, "kinetic_energy": "F 99%", "motion": "stretches V–F"}, {"frequency_cm-1": 563, "symmetry": "Ag", "relative_intensity": null, "raman_active": true, "kinetic_energy": "F 100%", "motion": "stretches V–F"}, {"frequency_cm-1": 564, "symmetry": "B1g", "relative_intensity": null, "raman_active": true, "kinetic_energy": "F 100%", "motion": "stretches V–F"}, {"frequency_cm-1": 609, "symmetry": "Au", "relative_intensity": null, "raman_active": false, "kinetic_energy": "F 55%, V 44%", "motion": "stretches V–F"}]}, "ground_state": {"method": "r²SCAN+U", "program": "dft", "energy_above_hull_meV_per_atom": 0, "magnetic_order": "antiferromagnetic", "kind_of_order_is_decided_in_this_method": false}, "notes_on_the_results": {"notes": ["The second strongest line, at 521 cm⁻¹, is 92% as strong as the strongest, so a small error could make them change places.", "The Born charges, as means over directions and each element's atoms, are 1.21 for K, 3.20 for V and −1.12 for F. A line's dipole needn't follow from the mean Born charges, since their principal values run from −2.20 to −0.59 for F.", "The lowest vibration at Γ, at 19 cm⁻¹, is too near zero to tell whether the crystal would distort.", "The remaining notes are on the crystal's structure and ground state.", "The crystal's relaxation began in space group P4/mnc with 44 atoms in the primitive cell, and didn't keep that symmetry.", "The magnetic order is undecided, since the lowest states are too close to rank with confidence."]}, "run_times": {"this_property": ["r²SCAN+U finite-difference Γ-point phonons with their ground state (44 atoms, 32 k-points, spin-polarised): 2.0 h on 16 vCPUs (Intel Xeon).", "r²SCAN+U single point with Berry-phase polarisation, 39 runs (44 atoms, 48 k-points, spin-polarised): 63 s to 5.3 min each on 16 vCPUs, summing to 98 min.", "HSE06 single point (44 atoms, 8 k-points, spin-polarised): 47 min on 16 vCPUs (AMD EPYC).", "HSE06 DFPT permittivity and Born charges with their ground state (44 atoms, 8 k-points, further k-points of its own for the field's response, spin-polarised): 14 min on 32 vCPUs (AMD EPYC).", "Together these used 79 vCPU-hours."]}}